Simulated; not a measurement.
{"formula": "LaAgPF", "space_group": "P4/nmm", "property": "effective masses", "method": {"name": "r²SCAN without spin–orbit coupling or phonons, as the bare bands' conductivity masses, averaged over each edge's carriers at 300 K", "program": "The DFT code and BoltzTraP2 26.3.1", "known_error": "In our tests against HSE06 with spin–orbit coupling, r²SCAN's mean masses were 8% off for the electrons of 12 semiconductors and 13% off for the holes of nine, which were mostly too light."}, "notes": ["A carrier's mass is the harmonic mean over directions.", "The distance to the next band is the least at one k-point, among the states within 0.1 eV of the edge.", "Spin–orbit coupling splits a degenerate valence top, and can make the holes' density-of-states mass lighter.", "The remaining notes are on the crystal's structure and ground state.", "r²SCAN puts Cu's and Ag's filled d levels too high, so such a compound's gap is typically 0.6 to 1.1 eV too narrow, and can close."], "structure": {"origin_choice": 2, "cell": {"a": 4.037, "c": 8.977}, "sites": [["La", "2c", 0.25, 0.25, 0.3208], ["Ag", "2a", 0.75, 0.25, 0], ["P", "2c", 0.25, 0.25, 0.8038], ["F", "2b", 0.75, 0.25, 0.5]], "relaxed_in": "r²SCAN", "starting_structure": "a calculated one from the Alexandria database"}, "values": {"electron_mass_mₑ": 0.14, "electron_masses_by_direction_mₑ": {"in the ab plane": 0.1, "along c": 1.0}, "electron_density_of_states_mass_mₑ": 0.19, "effective_density_of_conduction_states_at_300_K_per_cm3": 2.1e+18, "conduction_bottom_at": "Z", "distance_to_the_next_conduction_band_eV": 0.65, "hole_mass_mₑ": 0.36, "hole_masses_by_direction_mₑ": {"in the ab plane": 0.25, "along c": 4.0}, "hole_density_of_states_mass_mₑ": 0.99, "effective_density_of_valence_states_at_300_K_per_cm3": 2.5e+19, "valence_top_at": "Γ", "distance_to_the_next_valence_band_eV": 0.0}, "ground_state": {"method": "r²SCAN", "program": "dft", "energy_above_hull_meV_per_atom": 8, "magnetic_order": "none"}, "notes_on_the_results": {"notes": ["Two bands meet at the valence top, to within 5 meV."]}, "run_times": {"this_property": ["r²SCAN single point with band energies, 4 runs (8 atoms, 144 k-points): from 8 s (bands at 1 k-point) to 11 s (bands at 139 k-points) on 4 vCPUs (AMD EPYC), summing to 39 s.", "r²SCAN single point with band energies, 3 runs (8 atoms, 144 k-points): from 9 s (bands at 246 k-points) to 10 s (bands at 320 k-points) on 16 vCPUs (AMD EPYC), summing to 28 s.", "BoltzTraP2, band interpolation and Boltzmann transport (8 atoms, 3 bands, 477 irreducible k-points): 20 s on 4 vCPUs (AMD EPYC).", "Together these used 11 vCPU-minutes."]}}